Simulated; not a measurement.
{"formula": "V2CrAs4", "space_group": "C2/m", "property": "electric field gradients and quadrupole couplings", "method": {"name": "r²SCAN", "program": "dft", "known_error": "In our tests on 74 crystals, none a known magnet or with a U, 83 quadrupole couplings lay typically 10% from the measured ones, but small ones can be far off, and in four salts with nearly degenerate d orbitals Fe's Mössbauer splittings were mostly 1.6 to 3 times too large."}, "notes": ["The gradients are for atoms at rest. Vzz is the tensor's principal value of largest size. A coupling is the size of eQVzz/h, for the isotope's tabulated quadrupole moment Q (Stone, IAEA, INDC(NDS)-0833, 2021). A site's number counts its element's sites in the structure's order.", "The gradients are those of the magnetic state, whose order, uneven filling of the orbitals or slight distortion can give a site a gradient or an asymmetry that the structure's symmetry forbids. Where it makes a site's atoms differ, the largest is given. An NQR line leaves out the hyperfine field of that order, which would split it.", "The remaining notes are on the crystal's structure and ground state.", "r²SCAN puts the magnetic metals Cr, Fe and Co too low in energy beside many of their compounds, so one that has been made can seem unstable, most of all where that element is among its competing phases.", "r²SCAN can give a metal moments that are too large, or that the real one lacks, and can choose the wrong order."], "caution": "Some of these results are doubtful; see the notes after them.", "structure": {"cell": {"a": 13.142, "b": 3.455, "c": 5.974, "beta": 116.28}, "sites": [["V", "4i", 0.2521, 0, 0.249], ["Cr", "2a", 0, 0, 0], ["As", "4i", 0.1211, 0, 0.7844], ["As", "4i", 0.3796, 0, 0.7028]], "relaxed_in": "r²SCAN", "starting_structure": "a calculated one from the Alexandria database"}, "values": {"sites": {"V": {"Vzz_1e21_V_per_m2": -3.16, "asymmetry": 0.12, "isotope": "51V", "quadrupole_coupling_size_MHz": 3.97, "highest_NQR_line_MHz": 0.85}, "Cr": {"Vzz_1e21_V_per_m2": -0.91, "asymmetry": 0.37, "isotope": "53Cr", "quadrupole_coupling_size_MHz": 3.32, "highest_NQR_line_MHz": 1.7}, "As1": {"Vzz_1e21_V_per_m2": -8.09, "asymmetry": 0.79, "Vzz_axis": "towards a neighbouring Cr", "isotope": "75As", "quadrupole_coupling_size_MHz": 60.8, "highest_NQR_line_MHz": 33.4}, "As2": {"Vzz_1e21_V_per_m2": 7.51, "asymmetry": 0.78, "Vzz_axis": "at 76° to its shortest bond (to V)", "isotope": "75As", "quadrupole_coupling_size_MHz": 56.5, "highest_NQR_line_MHz": 31.0}}}, "ground_state": {"method": "r²SCAN", "program": "dft", "energy_above_hull_meV_per_atom": 121, "magnetic_order": "ferromagnetic", "kind_of_order_is_decided_in_this_method": false}, "notes_on_the_results": {"notes": ["By Löwdin's projections, As1's p orbital along the axis of Vzz holds 1.27 electrons, and the two across it 1.18 each on average; As2's p orbital along the axis of Vzz holds 1.17 electrons, and the two across it 1.26 each on average. These counts move charge from anions to cations, so they compare only between sites with like neighbours, and to about 0.03 electron. In our tests an imbalance of under 0.2 electron followed the gradient poorly.", "At V and Cr, a coarser mesh of k-points may change the gradient by up to a quarter, or by 0.04 × 10²¹ V/m² where it is small.", "The remaining notes are on the crystal's structure and ground state.", "The magnetic order is undecided, since the lowest states are too close to rank with confidence."]}, "run_times": {"this_property": ["r²SCAN single point with electric field gradients, 2 runs (7 atoms, spin-polarised): 91 s (1,536 k-points) and 3.1 min (3,456 k-points) on 16 vCPUs (Intel Xeon).", "r²SCAN single point (7 atoms, 960 k-points, spin-polarised): 85 s on 16 vCPUs (Intel Xeon).", "Together these used 96 vCPU-minutes."]}}